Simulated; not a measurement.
{"property": "adsorption energy", "adsorbate": "NH", "adsorbate_name": "imidogen", "adsorbate_formula": "HN", "surface": "bare Co(0001)", "series": ["Adsorption of NHx on bare Co(0001), changing the number of H", "Adsorption of NH on the close-packed faces of bare metals, changing the metal", "Adsorption of NH on the metals, nitrides and oxides that meet in selective deposition, changing the surface"], "definition": "The energy of the slab with one adsorbate, less those of the relaxed clean slab and the free adsorbate, so that a negative one means binding. It has no zero-point, thermal or spin–orbit term.", "method": "Plane-wave PAW DFT, with a dipole correction and Gaussian smearing of 0.2 eV, extrapolated to none. r²SCAN+rVV10 relaxed the slabs at a cutoff of 570 eV with a shifted 2×2 mesh, and their energies are single points with a shifted 3×3 mesh. rev-vdW-DF2, vdW-DF2 and RPBE each relaxed the lowest structure and its references again, with no search of its own (so a looser form may be lower in it) and with the slab scaled to its own lattice, at 510 eV (570 for vdW-DF2). The free adsorbate is in a box, at Γ with 0.01 eV of smearing. The DFT code's cutoffs are the middle of a smooth edge, and its single points have its search for lower electronic states. Its runs with the adsorbate are spin-polarised, with a free moment.", "slab": "The slab was cut from the bulk crystal, with 4 atomic layers. The lowest 2 are held at the bulk's places. Its cell has 64 Co, and one adsorbate on one side, which is 1.19 per nm².", "search": "The learned potential PET-MAD with D3 and another learned potential proposed poses from 208 starts and 24 further moves. DFT took a few steps in 7 trials, and went on to relax 4. The search was for the whole molecule, and didn't look for its reactions, whose products may lie much lower. Starts were put in contact, so a barrier may lie between the gas and a structure here.", "known_errors": "Against 21 measured energies of atoms, CH₃, CO and NO on late transition metals, most at a higher coverage than ours, r²SCAN+rVV10 failed our check. It missed them by 0.55 eV on average (23% of their mean), always binding too strongly, and changes between like cases by 0.14 eV (38%). The other methods' errors in the energies were 20% in rev-vdW-DF2, 8% in vdW-DF2 and 8% in RPBE. For CO and NO alone r²SCAN+rVV10's error was 51%, and it put CO on another site on 4 of 5 metals where it is measured on top. Against the RPA on its own structures, on Cu, Ru, Mo and TiN, r²SCAN+rVV10 bound molecules more strongly by 0.42 eV on average (44%, in 38 cases), and atoms and radicals by 0.45 eV (12%, in 17). rev-vdW-DF2 did so by 21% and 13%. In 70 random cases, two searches that were at least as thorough as this one differed by over 0.05 eV in five (by up to 1.2 eV, or about 50%), and in a sixth only one of them found a minimum with the molecule whole. So a lower structure is missed in a few per cent or more. In 25 cases, 1.3 to 2 times the area moved the energy by 0.02 eV on average (1%), and 0.19 at most. On ten metallic faces two more held layers moved CO's and O's energies by 0.06 eV on average (2%), and by 0.13 at most.", "adsorption_energy_eV": {"r²SCAN+rVV10": -4.71, "rev-vdW-DF2": -4.8, "vdW-DF2": -4.06, "RPBE": -4.09}, "agreement": "The 4 functionals agree on the sign. They span 0.74 eV, or 16% of r²SCAN+rVV10's value.", "in_r²SCAN+rVV10": {"geometry": {"about": "A bond here is a distance within 0.4 Å of the sum of two covalent radii, or 0.3 Å with H.", "binding": "Its N is bonded to 3 Co of the surface, in a hollow with no atom of the next layer beneath it.", "bonds_to_the_surface": {"adsorbate N to surface Co": {"ang": [1.86, 1.87, 1.87], "bond_index_ICOBI": [0.46, 0.46, 0.46]}}, "height_of_its_lowest_N_over_the_outermost_Co_ang": 1.3, "its_most_changed_bonds_free_and_adsorbed_ang": {"N–H": [[1.04, 1.015]]}, "largest_move_in_the_slab_but_for_H_ang": {"Co": 0.16}, "shortest_distance_to_its_periodic_images_ang": 9.85}, "parts_of_the_energy_eV": {"straining_the_slab": 0.22, "straining_the_adsorbate": 0.02, "joining_the_two_in_those_shapes": -4.95}, "rVV10's_term_within_the_whole_eV": -0.14, "bader_charges_e": {"net_on_the_adsorbate's_atoms": -0.82, "at_its_closest_bonds_before_and_after": {"adsorbate N": [-0.32, -1.23], "surface Co": [-0.02, 0.22]}}, "dipole_of_the_free_adsorbate_debye": 1.52, "work_function_clean_and_covered_eV": [5.11, 4.75], "d_band_centre_of_the_clean_site_from_the_fermi_level_eV": {"Co": -1.68}, "moments_muB": {"free_adsorbate": 2.0, "clean_slab": 114.54, "slab_with_the_adsorbate": 115.49, "of_which_on_the_adsorbate_by_hirshfeld": 0.2, "sum_of_the_slab's_atoms'_sizes_clean_and_covered": [114.6, 115.3]}, "vibrations": {"about": "Harmonic and unscaled. The slab is fixed but for atoms bonded to the adsorbate (unless 6.5 or more times as heavy as their partner), so some modes are partly the slab's. The zero-point change is with all of it fixed. The adsorbed list has only modes with over 12% of their kinetic energy on the adsorbate. Modes against the surface are rough, and those under 100 cm⁻¹ aren't listed.", "free_per_cm": [3262], "adsorbed_per_cm": [3501, 671, 661, 616, 431, 420, 156, 155], "change_of_zero_point_energy_on_adsorption_eV": 0.18}, "other_relaxed_structures": [{"binding": "Its N is bonded to 3 Co of the surface, in a hollow with an atom of the next layer beneath it.", "closest_bonds": ["adsorbate N to surface Co, 1.86 Å", "adsorbate N to surface Co, 1.87 Å"], "energy_from_the_same_zero_eV": -4.64}], "structure": {"about": "In Å, from the slab's nearest atom, with z along the outward normal.", "cell_ang": [[9.853, 0.0, 0.0], [-4.927, 8.533, 0.0], [0.0, 0.0, 23.0]], "adsorbate": ["N 1.25 -0.73 1.17", "H 1.24 -0.72 2.19"], "nearest_atoms_of_the_slab": ["Co 0.00 0.00 0.00", "Co 2.53 -0.01 0.01", "Co 1.27 -2.19 0.01", "Co -1.22 -2.17 -0.16", "Co 1.27 2.14 -0.16", "Co 3.75 -2.17 -0.16", "Co 0.04 -1.43 -2.03", "Co 1.26 0.68 -2.03", "Co 2.48 -1.43 -2.03", "Co -2.43 -0.02 -0.16"]}}, "as_the_other_functionals_relaxed_it": {"rev-vdW-DF2": {"lattice_longer_by_percent": 0.4, "bond_from_its_N_to_Co_ang": 1.86}, "vdW-DF2": {"lattice_longer_by_percent": 3.6, "bond_from_its_N_to_Co_ang": 1.91}, "RPBE": {"lattice_longer_by_percent": 2.0, "bond_from_its_N_to_Co_ang": 1.88}}, "orbital_levels_from_the_vacuum_eV": {"about": "An empty level within 1.2 eV of the vacuum is left out.", "r²SCAN+rVV10": {"free_adsorbate": {"highest_filled": -8.48, "lowest_empty": -3.37}}}, "runs_below": "They are those on the slab with its adsorbate, and any that ran out of memory. The references' had like inputs, and are left out with their warnings. The first steps were stopped after six on purpose, which the DFT code can call a failure.", "run_times": ["relaxations with a learned potential, and not DFT (66 atoms): 10 s on one shared H100.", "search for poses with the learned potential PET-MAD-S 1.6.0 and D3 (66 atoms): 214 s on 16 vCPUs (AMD EPYC).", "r²SCAN+rVV10 first steps from several poses in the DFT code, 2 runs (66 atoms): 499 to 636 s each on 8 vCPUs (AMD EPYC).", "r²SCAN+rVV10 relaxation, 2 runs (66 atoms): 179 to 228 s each on 8 vCPUs (AMD EPYC).", "r²SCAN+rVV10 forces at displaced structures, for vibrations, in the DFT code (66 atoms): 2,716 s on 8 vCPUs (AMD EPYC).", "r²SCAN+rVV10 single point, 2 runs (66 atoms): 459 to 866 s each on 16 vCPUs (AMD EPYC).", "rev-vdW-DF2 relaxation (66 atoms): 101 s on 8 vCPUs (AMD EPYC).", "rev-vdW-DF2 single point (66 atoms): 128 s on 16 vCPUs (AMD EPYC).", "vdW-DF2 relaxation (66 atoms): 659 s on 8 vCPUs (Intel Xeon).", "vdW-DF2 single point (66 atoms): 174 s on 16 vCPUs (AMD EPYC).", "RPBE relaxation (66 atoms): 159 s on 8 vCPUs (Intel Xeon).", "RPBE single point (66 atoms): 130 s on 16 vCPUs (AMD EPYC)."]}